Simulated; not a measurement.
{"formula": "NiTcO2", "space_group": "C2/m", "property": "orbital make-up of the electronic states", "method": {"name": "r²SCAN+U (U = 2.4 eV on Ni), with Löwdin's projections of the states", "program": "our DFT code", "known_error": "In our tests on eleven compounds of Cr to Ni, VASP's U, which acts on other orbitals than our DFT code's, gave the d states 1 to 9 points more of the valence edge, in one made the lowest empty state another band's, and moved the d states' centre up by up to 0.4 eV and the anion's p down by up to 0.6 in the five where those were compared, while another choice of orbitals often changes a share by 10 to 60% of itself."}, "notes": ["Our DFT code projects the states on free atoms' orbitals, made orthogonal by Löwdin's method, and our own script averages over energy, so counts and shares are approximate.", "A shell's centre is the mean energy of the middle 80% of its filled states, over all its element's atoms, and its marks are the means around their 10% and 90% points. Its count includes its share of the bonds, so a formally empty shell has one too.", "What a shell has below the lowest energy that is counted, as in the 2s bands of N, O and F, is left out, so its count can be short.", "Energies are from the Fermi level, and states are counted down to −12 eV. A shell may have gaps between its marks, so its centre is a mean and needn't be a level. Weight in a distant band can pull a mark far out, and the centre too.", "The U lowers the filled states of the shell that it acts on and raises the empty ones, so these figures depend on its size.", "Densities of states are of both spins, and are converged to about 5%, except beside narrow peaks and in dips. Those at the Fermi level are averaged over about 0.1 eV, so beside a steep edge they take in its tail.", "The rest of the states lies in shells that aren't named, such as most elements' outer s, or in no orbital, as between the atoms. Most metals' empty p shells aren't projected on, so their neighbours' counts and shares take in part of that weight.", "The remaining notes are on the crystal's structure and ground state.", "r²SCAN+U can choose the wrong magnetic order, or give one to a crystal that really has none."], "caution": "The crystal's structure or ground state is in some doubt; see the notes after the results.", "values": {"filled_shells": {"Ni 3d": {"electrons_per_atom": 8.5, "centre_eV": -3.14, "lower_mark_eV": -5.9, "upper_mark_eV": -1.9}, "Tc 4d": {"electrons_per_atom": 5.3, "centre_eV": -4.35, "lower_mark_eV": -7.9, "upper_mark_eV": -1.7}, "O 2p": {"electrons_per_atom": 5.0, "centre_eV": -6.05, "lower_mark_eV": -8.2, "upper_mark_eV": -2.7}}, "states_at_the_fermi_level_per_eV_per_atom": 0.21, "mean_states_per_eV_per_atom_in_ranges_from_the_fermi_level": {"−1.5 to 0 eV": 0.14, "−0.3 to 0 eV": 0.21, "0 to 0.3 eV": 0.25, "0 to 1.5 eV": 0.58}, "shares_at_the_fermi_level_percent": {"Tc 4d": 55, "Ni 3d": 22, "O 2p": 11, "the rest": 11}, "states_at_the_fermi_level_per_eV_per_atom_of_its_element": {"Ni 3d": 0.19, "Tc 4d": 0.46, "O 2p": 0.047}}, "structure": {"cell": {"a": 5.429, "b": 11.396, "c": 3.757, "beta": 130.21}, "sites": [["Ni", "4e", 0.25, 0.25, 0], ["Tc", "4i", 0.1742, 0, 0.3893], ["O", "4h", 0, 0.1368, 0.5], ["O", "4h", 0, 0.3833, 0.5]], "relaxed_in": "r²SCAN+U (U = 2.4 eV on Ni)", "starting_structure": "a calculated one from the Alexandria database"}, "ground_state": {"method": "r²SCAN+U", "program": "our DFT code", "energy_above_hull_meV_per_atom": 208, "magnetic_order": "ferromagnetic"}, "notes_on_the_results": {"notes": ["Within 1.5 eV of the Fermi level the density of states, per eV and atom and averaged over about 0.1 eV, is highest (0.98) at +0.95 eV. It stays above half of that from +0.53 to +1.38 eV. Within 1.5 eV of the Fermi level it is lowest (0.042) at −0.80 eV.", "The remaining notes are on the crystal's structure and ground state.", "The lowest calculated mixture of competing phases rests on the fitted energy of Ni, with which that metal's compounds are usually off by 0.1 eV for each of its atoms, and seldom by over 0.3. Alloys and other metal-rich compounds of Ni are left out in r²SCAN+U, and one of them might lower the mixture.", "The electrons with a U may settle in several states, and this is the lowest that a search found in this cell.", "The crystal comes out as a metal with its U, which suits insulators: a U favours moments, and an order of charges or orbitals that would open a gap can be missed."]}, "run_times": {"this_property": ["Our DFT code, r²SCAN+U single point with density of states (8 atoms, 10×10×10 k-mesh, 18×18×18 k-mesh for the density of states, spin-polarised): 2.6 min on 16 vCPUs (Intel Xeon)."]}}